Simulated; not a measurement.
{"film": "amorphous In–Ga–Zn oxide (In:Ga:Zn = 1:4:1)", "defect": "two H in an oxygen vacancy", "method": "Plane-wave PAW DFT in VASP 6.6.1, with the potentials In_d, Ga_d_GW, Zn, O and H, at 450 eV, in a periodic amorphous cell of about 72 metal atoms, made self-consistent at the one k-point (¼, ¼, ¼). Each run begins with a rough one in PBEsol, which in a charged cell gives a BRMIX warning, as it starts from neutral atoms. Every run is a single point at a structure that r²SCAN relaxed in our DFT code, in a cell that a learned potential had quenched. A defect's structure is a minimum from a search about one site. It needn't be the lowest there, nor its charge the stable one. The cell has one defect for about 100 O, and a uniform background cancels any charge. Its O are matched to the perfect film's by the least movement, which also names any vacant site, and a distance from the defect is from the nearest of that site and its H. r²SCAN and LAK are meta-GGAs, and HSE06 is a screened hybrid. A shift is a core electron's binding energy, as XPS sees it, less its element's mean in the perfect cell. An initial-state shift has no hole, and is that of the depth of r²SCAN's 1s level, for the metals too. A shift with the hole comes from the cost in total energy of taking an electron from one atom's O 1s, In 3d, Ga 2p or Zn 2p shell and out of the cell, while the valence electrons relax, without spin, and the atoms and the other core electrons are held. That cost less the 1s level's depth is set against its mean over eight O, or two atoms of that metal, drawn at random from the perfect cell, and the difference is added to the initial-state shift. A defect's cell is aligned with the perfect one on the levels of the half of the atoms that lie furthest from the defect. The atoms described are any hydroxyl's O, the nearest metal to any H on metal and, where electrons are trapped, the nearby metal or pair of metals whose spheres gain most s electrons in r²SCAN. Beside an H, those must also match the metals that hold the electrons in our DFT code. If that leaves no O or no metal, the most changed one is added, which is that within 4 Å whose 1s level the defect moves most, up or down. In, Ga and Zn count as bonded to O within 2.65, 2.35 and 2.5 Å, and to H within 2.45, 2.2 and 2.25, and H to O within 1.3.", "film's_making": "The film is modelled by 8 cubic, periodic and stoichiometric cells of 174 atoms, with no surface and no hydrogen of their own. A learned potential cooled each from a melt, at 10 K/ps from 1,900 to 700 K, at no pressure. r²SCAN relaxed the cells to zero pressure, though a cube keeps a shear stress of about 1 GPa, and aged them: it put a vacancy (neutral, and +2) or a proton at each O, or a hydride beside each metal atom, relaxed, undid that and relaxed again, and kept any form that was over 0.04 eV lower with no O–O or metal–metal bond. A wider search can still find lower ones. A sputtered or ALD film isn't made so, and its structure may differ.", "known_errors": "An initial-state shift can have the wrong sign beside a defect: in our first 450 or so defects, r²SCAN's hole added 0.4 to 1.0 eV at a hydroxyl, and took 0.3 to 1.0 eV from a metal with trapped electrons, 0.2 ± 0.1 from a hydride's metal and 0.1 ± 0.2 from an O beside a vacancy. Beside a charged defect that was alone, with no free carriers, the shifts would be roughly 0.2 eV higher for each positive charge and lower for each negative one, which can be 100% of them, and that isn't added. The few drawn atoms leave the zero of the shifts with a hole unsure by about 0.04 eV, or 8% of a shift of 0.5 eV. In five defects' cells, a cutoff of 600 eV or four k-points moved r²SCAN's shifts by at most 0.01 eV, or 2% of their mean size. Between gases, such shifts were within about 5% of those of PySCF with all electrons, though each metal had only two or three gases. No larger cell was tried, and no second code has repeated a film.", "lab_check": "Against hydroxyls' measured O 1s shifts in eight crystalline hydroxides and oxyhydroxides, r²SCAN's were 14% (0.16 eV) off on average, mostly too small, which passes our bar of 25%. LAK's and HSE06's were 12% off. In amorphous InGaZnO₄, ZnGa₂O₄ and ZnAl₂O₄, seven separations of O 1s from a metal's line, less the same in that metal's own oxide, were 92% (0.23 eV) off in r²SCAN, which misses that bar, though the sources themselves scatter by 0.1 to 0.3 eV. The shifts of metal–metal bonds in GaSe and InSe had the right sign and were 33% too small, but are too few for a test. No shift at a vacancy or a hydride was checked.", "series": "XPS shifts: pairs of H in oxygen vacancies in amorphous In–Ga–Zn oxide (In:Ga:Zn = 1:4:1)", "cell": {"name": "cell 1, site 158", "atoms_with_no_defect": "In12 Ga48 Zn12 O102", "side_Å": 12.91, "film's_density_g/cm³": 5.53}, "charge": "+2", "hydrogen_is": "one H on metal and a hydroxyl", "metals_about_the_vacant_site_in_the_perfect_film": "InGa2", "atoms_within_4_Å_of_the_defect_or_described_below,_by_their_numbers_in_this_cell,_xyz_in_Å": "the vacant site: 0.12 0.17 0.71; H 173: 0.00 0.00 0.00; H 174: 3.44 -1.24 -0.05; O 162: 3.47 -1.83 -0.86; Ga 25: 1.58 0.58 0.36; O 146: 2.98 -0.38 1.19; Ga 55: -1.66 -0.17 -0.18; O 145: 0.94 1.10 2.10; Ga 57: 5.15 -1.77 -1.67; O 115: -1.85 -0.80 1.81; O 141: 1.89 0.50 -1.54; Ga 13: 2.36 -3.54 -0.29; In 1: -0.46 0.09 3.22; O 96: 2.63 -3.10 1.63; Ga 16: 1.74 -1.29 -2.14; O 113: -1.87 0.69 -1.90; Ga 51: 2.49 -1.55 2.55; O 110: -2.00 -1.93 -0.65; O 172: 0.92 -2.52 -1.03; O 82: -0.38 3.08 0.91; Zn 68: 4.15 1.17 1.65; O 132: -2.81 1.19 0.47; O 109: 5.90 0.46 0.83; O 160: 6.37 -2.32 -0.42; Ga 45: 1.28 2.92 1.76; O 159: -0.01 -1.13 -2.97; O 85: 2.62 2.18 0.60; O 91: 5.46 -0.03 -2.25; O 83: 0.85 -1.53 3.40; Ga 53: -2.05 2.59 1.45; Ga 46: -6.32 -1.28 1.11; Ga 49: -0.92 -2.57 -2.09; O 134: -1.92 1.65 3.10; O 154: 2.93 -4.15 -2.05; Ga 19: -0.92 0.39 -3.43; O 94: 3.86 -4.79 0.17; O 90: 5.84 -2.49 2.33; O 81: 2.84 -1.15 -3.62; In 0: 4.36 -4.16 2.22; Ga 36: -3.54 0.17 2.12; Ga 26: 1.95 1.70 -2.95; Zn 66: 6.07 1.50 -1.11", "atoms": [{"line": "O 1s of atom 162", "is": "a hydroxyl's O", "neighbours_(and_how_many_O_each_metal_has)": "Ga at 1.87 Å (4 O), Ga at 2.11 Å (6 O), Ga at 2.22 Å (5 O); H at 1.008 Å", "from_the_defect_Å": 1.01, "in_the_perfect_film": "Ga at 1.81 Å (4 O), Ga at 1.94 Å (6 O), Ga at 1.98 Å (5 O)", "moved_from_there_Å": 0.16, "initial-state_shift_in_r²SCAN_eV": 0.78, "of_which_the_change_from_the_perfect_film_eV": 1.31, "shift_with_the_hole_eV": {"r²SCAN": 1.27, "LAK": 1.34, "HSE06": 1.27}}, {"line": "Ga 2p of atom 55", "is": "the nearest metal to an H on metal", "neighbours": "O at 1.86, 1.90, 1.94 and 2.10 Å; H at 1.67 Å; nearest metal Ga at 2.99 Å", "from_the_defect_Å": 1.67, "in_the_perfect_film": "O at 1.87, 1.87, 1.95, 1.95 and 2.15 Å; nearest metal Ga at 3.06 Å", "moved_from_there_Å": 0.15, "initial-state_shift_in_r²SCAN_eV": 0.19, "of_which_the_change_from_the_perfect_film_eV": 0.22, "shift_with_the_hole_eV": {"r²SCAN": -0.02, "LAK": 0.0, "HSE06": -0.01}}], "other_atoms_within_4_Å": {"columns": "the atom (and its neighbours), its distance from the defect in Å, its initial-state shift in r²SCAN, and the change in that from the perfect film, in eV", "rows": ["Ga 25 (4 O and 1 H, was 4 O) 1.55 0.55 0.35", "O 146 (Ga2Zn) 1.58 0.38 0.36", "O 145 (InGa2) 1.86 -0.49 -0.04", "Ga 57 (4 O) 2.42 -0.07 0.24", "O 115 (In2Ga2) 2.46 -0.10 0.15", "O 141 (Ga3) 2.49 0.54 0.00", "Ga 13 (6 O) 2.55 -0.02 0.20", "In 1 (6 O) 2.58 -0.33 -0.05", "O 96 (InGa2) 2.63 -0.19 0.04", "Ga 16 (5 O) 2.70 -0.07 0.35", "O 113 (InGa2) 2.76 0.19 0.00", "Ga 51 (4 O) 2.79 -0.10 0.21", "O 110 (InGa2) 2.86 -0.23 0.05", "O 172 (Ga3) 2.88 -0.48 0.28", "O 82 (Ga2Zn) 2.96 0.10 -0.14", "Zn 68 (4 O) 3.03 0.37 -0.01", "O 132 (InGa3) 3.09 0.10 -0.04", "O 109 (Ga2Zn2, was Ga2Zn) 3.12 0.14 0.54", "O 160 (Ga2Zn) 3.14 -0.18 0.09", "Ga 45 (5 O, was 4 O) 3.17 0.06 0.07", "O 159 (Ga3) 3.18 -0.14 0.21", "O 85 (Ga3Zn) 3.21 0.39 -0.01", "O 91 (GaZn3) 3.22 0.15 -0.06", "O 83 (InGa2) 3.27 0.03 0.04", "Ga 53 (4 O) 3.33 -0.12 -0.02", "Ga 46 (4 O) 3.35 -0.28 0.24", "Ga 49 (5 O) 3.43 -0.23 0.15", "O 134 (InGa2) 3.47 0.19 0.05", "O 154 (Ga3) 3.57 -0.79 0.07", "Ga 19 (4 O) 3.57 0.48 0.16", "O 94 (In2Ga2) 3.58 -0.06 0.01", "O 90 (InGaZn) 3.60 -0.33 -0.01", "O 81 (Ga2Zn) 3.63 0.10 0.23", "In 0 (6 O) 3.81 0.03 0.08", "Ga 36 (5 O) 3.92 -0.21 -0.05", "Ga 26 (4 O) 3.92 0.40 0.15", "Zn 66 (5 O, was 4 O) 3.94 -0.06 0.00"]}, "initial-state_shifts_in_r²SCAN_of_the_cell's_100_O_other_than_a_hydroxyl's": {"mean_change_from_the_perfect_film_of_the_21_within_4_Å_eV": 0.09, "greatest_eV": {"here": 1.16, "at_the_same_sites_in_the_perfect_film": 1.32}, "number_over_+0.8_eV": {"here": 4, "at_the_same_sites_in_the_perfect_film": 2}}, "rough_addition_to_the_shifts_beside_the_defect_if_it_were_alone,_with_no_background_or_free_carriers,_as_a_point_charge_in_the_film's_calculated_static_permittivity_eV": 0.44, "mean_seconds_for_one_hole_on_16_vCPUs,_with_the_last_two_starting_from_r²SCAN's_orbitals": {"the start in PBEsol": 280, "r²SCAN": 466, "LAK": 446, "HSE06": 2817}, "run_times": ["r²SCAN ground state, with core levels and field gradients, in VASP, 2 runs (174 to 175 atoms): 453 to 1,174 s each on 16 vCPUs (AMD EPYC).", "single points with a core hole in r²SCAN, then LAK, then HSE06, in VASP, 2 runs (175 atoms): 3,410 to 4,611 s each on 16 vCPUs (Intel Xeon).", "LAK ground state, with core levels and field gradients, in VASP (175 atoms): 734 s on 16 vCPUs (Intel Xeon).", "HSE06 ground state, with core levels and field gradients, in VASP (175 atoms): 3,264 s on 16 vCPUs (Intel Xeon)."]}